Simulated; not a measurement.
{"material": "amorphous HfAl₂O₅", "defect": "Si in place of O", "method": "These results are calculated by density functional theory, in the hybrid HSE06 unless a key names another functional. The film is modelled by 6 periodic cells, with no surface, which were chosen from 8 for a low energy and a wide gap. First the learned potential PET-MAD-S 1.6 quenched them from the melt at about 70 K/ps, with springs to keep hot anions from pairing. r²SCAN then aged each by keeping whichever of over 100 local disturbances lowered it, and r²SCAN+rVV10 relaxed it to zero stress. Plain r²SCAN then relaxed its atoms once more. Each site is a random O atom of a cell. The film only relaxes about the defect, and isn't melted or annealed with it, so an impurity that was there during growth may be bonded otherwise. Our plane-wave PAW DFT code relaxed each charge at fixed volume and spin, first in r²SCAN (500 eV) from distorted starts and from the neighbouring charges' structures, and then in HSE06 (450 eV) from the best of those, at the k-point (¼, ¼, ¼), with Γ too for the band edges. Spin–orbit coupling and zero-point motion are left out. Charged cells have Kumagai and Oba's correction, and vertical levels that of Gake et al., both in our own code, with the film's dielectric constants from perturbation theory in r²SCAN, at Γ in one to three of its cells.", "known_error": "In our tests, mostly on vacancies, H and main-group guests in oxides and nitrides, a site's thermodynamic level in HSE06 moved by 0.05 eV in VASP at the same structures (root mean square), by 0.2 in a cell four times as large, and by 0.2 with 60% more starts, which moved a mean of six sites by 0.1. Most hardly moved, and a few by 1 eV or more. Those starts moved HSE06's vertical levels by 0.4 eV, and formation energies in both HSE06 and r²SCAN by 0.2, apart from two sites in Si₃N₄. Where we compared them, HSE06's gaps of such cells lay from about 1.5 eV under measured ones (SiO₂ and AlN) to about 1 over (Nb₂O₅), so whether a level near an edge is in a real film's gap isn't settled.", "check_against_measurements": "In HSE06, eleven vertical levels in amorphous oxides were 0.9 eV from measured absorption, photoemission and detrapping energies (root mean square), which misses our bar of 0.6, though an absorption also has the attraction that these leave out. The error in a change was 1.2 eV, against 2.1 for predicting none. HSE06's thermodynamic levels in two silicate glasses failed against redox potentials in melts: under 80% of pairs were in order, and changes were worse than predicting none. A melt compensates each charge and these cells don't, and the errors follow the defect's charge, by about 1 eV for each unit.", "definitions": "A level is the Fermi level at which two relaxed charges are equal in energy, whatever barrier lies between them. A vertical level keeps the atoms of its first charge, and has no attraction between electron and hole. Each method's edges are its own highest filled and lowest empty levels of the same cell with nothing added. They can be tail states, and they and the film's own traps can lie on the miscoordinated atoms that a fast quench leaves. U is the level at which a charge gains an electron less that at which it loses one. It is given only at sites where every carrier is on or beside the defect, so its mean needn't be the difference of the mean levels. A carrier counts as spread if under about half of it lies in a sphere of 15 atoms' volume. So small a cell can't hold a shallow, hydrogen-like state. A state with no unpaired electron is spin-restricted. Each method has its own state of each charge, which is the lowest that it found, except that one with a spread carrier has to be 0.7 eV lower to count, and one with a carrier trapped elsewhere 0.5 eV. Charges that weren't tried can be lower, as the film itself can trap further carriers. A bond is any contact within 0.45 Å of the covalent radii's sum that no third atom bridges at over 80°. Formation energies have the Fermi level at the method's own valence edge, and exchange atoms with Si and O₂ molecules. They leave out what the glass itself gained, where undoing the defect shows a gain. An atom's spin or share is that in its Voronoi cell.", "charges_tried": ["+2", "+1", "0", "−1", "−2"], "site": "3 of 6", "place_angstrom": [4.77, 8.89, 3.0], "bonds_of_the_O_that_was_there_in_r2scan": "Al at 1.80, Al at 1.82, Al at 1.85 Å", "the_host_cells_atoms_by_number_of_bonds_in_r2scan": {"Al": {"4": 9, "5": 15, "6": 4}, "Hf": {"6": 4, "7": 8, "8": 2}, "O": {"2": 1, "3": 47, "4": 22}}, "structure_before_relaxing_made_from_the_r2scan_host": {"lattice_angstrom": [[10.481, 0.263, -0.038], [0.264, 10.59, -0.136], [-0.039, -0.135, 10.837]], "positions_angstrom": {"Al1": [2.54, 3.18, 4.39], "Al2": [7.61, 3.88, 3.61], "Al3": [4.09, 4.8, 6.17], "Al4": [2.14, 8.14, 10.09], "Al5": [4.67, 5.15, 3.28], "Al6": [9.76, 1.92, 10.57], "Al7": [1.59, 0.49, 8.94], "Al8": [3.72, 10.26, 3.5], "Al9": [9.7, 6.68, 6.04], "Al10": [6.31, 9.16, 2.06], "Al11": [3.95, 3.42, 10.56], "Al12": [9.69, 4.06, 1.84], "Al13": [10.24, 7.91, 8.89], "Al14": [7.59, 6.3, 1.47], "Al15": [4.96, 1.39, 8.42], "Al16": [0.6, 8.87, 3.81], "Al17": [2.54, 2.82, 7.79], "Al18": [7.03, 5.8, 5.54], "Al19": [2.71, 5.88, 8.88], "Al20": [3.35, 7.82, 2.44], "Al21": [9.65, 8.5, 0.91], "Al22": [8.26, 8.24, 3.76], "Al23": [1.1, 8.61, 6.72], "Al24": [0.82, 0.79, 4.53], "Al25": [1.73, 5.48, 1.15], "Al26": [1.81, 6.0, 4.28], "Al27": [3.59, 10.35, 6.35], "Al28": [10.05, 3.88, 5.13], "Hf29": [7.59, 8.49, 7.12], "Hf30": [4.67, 6.72, 10.85], "Hf31": [1.92, 1.95, 1.38], "Hf32": [9.55, 1.03, 7.12], "Hf33": [7.17, 3.52, 10.49], "Hf34": [4.58, 7.74, 7.24], "Hf35": [7.5, 0.05, 9.79], "Hf36": [8.48, 0.85, 2.29], "Hf37": [7.74, 6.49, 9.3], "Hf38": [5.11, 1.92, 2.23], "Hf39": [4.42, 10.18, 0.06], "Hf40": [10.28, 4.29, 8.42], "Hf41": [7.05, 3.12, 7.06], "Hf42": [6.4, 0.3, 5.38], "O43": [5.92, 7.19, 5.9], "O44": [7.96, 4.56, 1.71], "O45": [9.86, 8.2, 7.03], "O46": [2.31, 8.97, 3.36], "O47": [3.54, 5.99, 7.27], "O48": [9.78, 6.16, 9.02], "O49": [5.51, 3.45, 0.78], "O50": [1.46, 7.47, 8.39], "O51": [1.8, 4.37, 8.51], "O52": [10.19, 2.38, 1.48], "O53": [0.83, 7.2, 5.14], "O54": [5.82, 8.59, 0.39], "O55": [3.98, 3.45, 3.28], "O56": [5.61, 10.54, 9.31], "O57": [8.08, 6.46, 7.06], "O58": [5.83, 0.27, 1.38], "O59": [9.23, 0.88, 9.25], "O60": [10.29, 5.06, 6.48], "O61": [0.83, 10.07, 7.77], "O62": [8.57, 6.69, 4.64], "O63": [2.51, 3.87, 0.84], "O64": [0.13, 5.12, 1.5], "O65": [9.0, 2.91, 7.6], "O66": [8.76, 10.03, 0.68], "O67": [7.3, 4.57, 8.74], "O68": [1.02, 1.2, 10.51], "O69": [7.99, 1.82, 0.42], "O70": [9.35, 3.62, 10.21], "O71": [10.23, 0.31, 3.19], "O72": [5.78, 4.56, 6.37], "O73": [2.15, 6.3, 10.61], "O74": [7.14, 7.6, 2.54], "O75": [0.38, 8.28, 10.57], "O76": [5.58, 1.7, 6.75], "O77": [7.02, 2.29, 3.01], "O78": [7.91, 10.47, 7.52], "O79": [7.94, 1.5, 5.73], "O80": [2.9, 8.75, 6.54], "O81": [3.98, 2.82, 8.86], "O82": [4.47, 6.33, 1.99], "O83": [0.94, 2.09, 8.15], "O84": [2.09, 6.49, 2.61], "O85": [7.81, 9.14, 5.25], "O86": [3.59, 5.64, 4.64], "O87": [0.47, 9.8, 5.34], "O88": [3.74, 1.65, 11.16], "O89": [6.23, 7.64, 8.49], "O90": [0.09, 1.95, 5.62], "O91": [8.02, 4.15, 5.43], "O92": [2.73, 9.84, 9.73], "O93": [4.16, 5.06, 9.86], "O94": [9.83, 8.37, 2.75], "O95": [8.5, 8.55, 9.11], "O96": [3.12, 0.86, 7.83], "O97": [5.28, 9.72, 6.41], "O98": [4.96, 0.77, 4.01], "O99": [6.61, 2.11, 9.07], "O100": [3.21, 0.46, 2.07], "O101": [6.57, 5.88, 0.04], "O102": [3.09, 3.32, 6.12], "O103": [1.64, 2.03, 3.42], "O104": [3.3, 8.44, 0.77], "O105": [1.22, 4.37, 4.44], "O106": [2.6, 0.41, 5.05], "O107": [7.59, 10.04, 3.11], "O108": [8.67, 7.14, 0.4], "O109": [3.78, 7.56, 9.22], "O110": [6.33, 5.11, 3.8], "O111": [9.38, 3.67, 3.52], "Si112": [4.77, 8.89, 3.0]}}, "gap_in_hse06_ev": 5.73, "gap_in_r2scan_ev": 4.53, "levels": [{"charges": "+2/+1", "above_valence_edge_in_hse06_ev": 4.07, "below_conduction_edge_in_hse06_ev": 1.66, "above_valence_edge_in_r2scan_ev": 3.13}, {"charges": "+1/0", "above_valence_edge_in_hse06_ev": 3.85, "below_conduction_edge_in_hse06_ev": 1.88, "above_valence_edge_in_r2scan_ev": 3.08}, {"charges": "0/−1", "above_valence_edge_in_hse06_ev": 4.38, "below_conduction_edge_in_hse06_ev": 1.35, "above_valence_edge_in_r2scan_ev": 3.47}, {"charges": "−1/−2", "above_valence_edge_in_hse06_ev": 4.35, "below_conduction_edge_in_hse06_ev": 1.38, "above_valence_edge_in_r2scan_ev": 3.56}, {"charges": "+2/0", "above_valence_edge_in_hse06_ev": 3.96, "below_conduction_edge_in_hse06_ev": 1.77, "above_valence_edge_in_r2scan_ev": 3.1}, {"charges": "0/−2", "above_valence_edge_in_hse06_ev": 4.37, "below_conduction_edge_in_hse06_ev": 1.37, "above_valence_edge_in_r2scan_ev": 3.51}], "vertical_levels": [{"from_charge": "+1", "to_charge": "+2", "above_valence_edge_in_hse06_ev": 2.3, "below_conduction_edge_in_hse06_ev": 3.43}, {"from_charge": "+1", "to_charge": "0", "above_valence_edge_in_hse06_ev": 5.15, "below_conduction_edge_in_hse06_ev": 0.58}, {"from_charge": "0", "to_charge": "+1", "above_valence_edge_in_hse06_ev": 2.49, "below_conduction_edge_in_hse06_ev": 3.25}, {"from_charge": "−1", "to_charge": "0", "above_valence_edge_in_hse06_ev": 2.64, "below_conduction_edge_in_hse06_ev": 3.09}, {"from_charge": "−1", "to_charge": "−2", "above_valence_edge_in_hse06_ev": 5.38, "below_conduction_edge_in_hse06_ev": 0.35}, {"from_charge": "−2", "to_charge": "−1", "above_valence_edge_in_hse06_ev": 3.19, "below_conduction_edge_in_hse06_ev": 2.54}], "u_by_charge_in_hse06_ev": {"+1": -0.22, "0": 0.53, "−1": -0.04}, "states_in_hse06": [{"charge": "+2", "unpaired_electrons": 0, "carriers": "on or beside the defect", "lowest_of_the_charges_tried_at_fermi_levels": "below 3.96 eV", "formation_energy_in_r2scan_ev": 2.22, "correction_included_in_hse06_ev": 0.48, "bonds_of_the_added_Si": "O at 1.72, O at 1.84, Al at 2.52, Al at 2.56 Å", "new_bonds_between_anions": ["O43–Si112 at 1.72 Å", "O97–Si112 at 1.84 Å"], "unpaired_electrons_tried_in_either_method": [0, 2], "starts": {"HSE06": 1, "r²SCAN": 20}, "largest_force_ev_per_angstrom": 0.04, "relaxed_positions_of_atoms_that_moved_over_0.15_angstrom": {"Al2": [7.54, 4.15, 3.51], "Al3": [3.81, 4.68, 6.32], "Al5": [4.51, 4.85, 3.25], "Al6": [9.83, 2.16, 10.67], "Al7": [1.62, 0.26, 9.04], "Al8": [3.4, 10.88, 3.48], "Al9": [9.75, 6.62, 5.73], "Al10": [7.24, 9.42, 1.6], "Al12": [10.16, 4.24, 2.53], "Al13": [10.3, 8.19, 8.72], "Al14": [9.24, 6.75, 2.17], "Al15": [4.74, 1.33, 8.47], "Al16": [0.55, 9.12, 3.46], "Al17": [2.16, 2.88, 7.83], "Al18": [6.5, 5.59, 5.59], "Al19": [2.42, 5.69, 9.06], "Al20": [3.35, 8.04, 2.88], "Al21": [9.82, 8.8, 0.65], "Al22": [7.73, 7.86, 4.21], "Al23": [1.16, 8.41, 6.53], "Al24": [0.82, 0.68, 4.7], "Al25": [2.0, 5.6, 1.38], "Al26": [1.73, 5.85, 4.29], "Al27": [3.69, 10.24, 6.38], "Al28": [9.3, 3.38, 5.55], "Hf29": [7.84, 8.66, 7.13], "Hf30": [4.76, 6.55, 11.12], "Hf31": [2.03, 1.94, 1.27], "Hf32": [9.67, 0.97, 7.35], "Hf33": [7.21, 3.73, 10.4], "Hf34": [4.42, 7.57, 7.55], "Hf35": [7.48, 0.25, 9.87], "Hf36": [8.58, 1.47, 2.52], "Hf37": [7.64, 6.91, 9.77], "Hf38": [5.16, 1.87, 1.96], "Hf39": [4.63, 9.9, -0.01], "Hf40": [9.72, 4.64, 8.37], "Hf41": [6.81, 2.88, 7.0], "Hf42": [6.44, 0.31, 5.08], "O43": [5.12, 6.81, 5.75], "O44": [8.48, 5.03, 2.3], "O45": [9.83, 8.1, 6.9], "O46": [2.31, 9.43, 3.21], "O47": [3.42, 5.85, 7.53], "O48": [9.49, 6.55, 8.82], "O49": [5.53, 3.44, 0.61], "O50": [1.54, 7.29, 8.47], "O51": [1.36, 4.33, 8.59], "O52": [10.41, 2.73, 1.55], "O53": [1.07, 6.82, 5.55], "O54": [6.32, 8.43, 0.13], "O55": [3.93, 3.17, 3.16], "O56": [5.73, 10.5, 9.19], "O57": [7.77, 6.84, 5.92], "O58": [5.98, 0.25, 1.04], "O59": [9.23, 1.09, 9.34], "O60": [9.98, 4.94, 6.29], "O61": [0.74, 9.72, 7.9], "O62": [9.31, 6.89, 4.04], "O64": [0.28, 5.41, 1.74], "O65": [8.87, 2.95, 7.4], "O67": [7.56, 4.89, 8.72], "O69": [8.1, 2.04, 0.52], "O70": [9.34, 3.75, 10.13], "O71": [10.2, 0.47, 3.26], "O72": [5.51, 4.37, 6.51], "O73": [2.18, 6.47, 10.78], "O74": [7.7, 7.96, 2.47], "O75": [0.46, 8.56, 10.31], "O76": [5.4, 1.41, 6.76], "O77": [6.83, 2.65, 2.88], "O78": [8.02, 10.66, 7.49], "O79": [7.72, 1.73, 5.53], "O80": [2.96, 8.65, 6.65], "O81": [3.72, 2.83, 8.71], "O82": [4.04, 5.7, 1.84], "O83": [0.95, 1.67, 8.09], "O84": [2.13, 6.76, 2.88], "O85": [7.98, 9.33, 5.22], "O86": [3.37, 5.12, 4.64], "O87": [0.59, 9.55, 5.22], "O88": [3.78, 1.67, 10.97], "O89": [6.39, 7.62, 8.13], "O90": [-0.04, 1.74, 5.74], "O91": [7.68, 4.23, 5.38], "O92": [2.72, 9.76, 10.05], "O93": [4.0, 5.1, 9.89], "O94": [10.35, 8.39, 2.23], "O95": [8.53, 8.85, 9.13], "O96": [3.22, 0.41, 8.05], "O97": [5.25, 9.39, 5.88], "O98": [4.86, 0.67, 3.86], "O99": [6.5, 2.3, 9.02], "O100": [3.42, 0.46, 1.88], "O102": [2.71, 3.28, 6.16], "O103": [1.87, 1.71, 3.47], "O104": [4.03, 8.37, 1.3], "O105": [1.11, 4.24, 3.85], "O106": [2.55, 0.46, 5.31], "O107": [7.6, 10.63, 3.03], "O108": [8.96, 7.28, 0.43], "O109": [4.03, 7.78, 9.54], "O110": [6.1, 5.24, 3.82], "O111": [9.19, 3.17, 3.72], "Si112": [5.25, 8.08, 4.6]}}, {"charge": "+1", "unpaired_electrons": 1, "carriers": "on or beside the defect", "formation_energy_in_r2scan_ev": 5.35, "correction_included_in_hse06_ev": 0.13, "bonds_of_the_added_Si": "O at 1.76, Al at 2.52, Al at 2.56 Å", "new_bonds_between_anions": ["O43–Si112 at 1.76 Å"], "atoms_with_most_spin": [{"atom": "Si112", "spin": 0.55}], "unpaired_electrons_tried_in_either_method": [1, 3], "starts": {"HSE06": 1, "r²SCAN": 34}, "largest_force_ev_per_angstrom": 0.028, "relaxed_positions_of_atoms_that_moved_over_0.15_angstrom": {"Al2": [7.56, 4.14, 3.53], "Al3": [3.82, 4.7, 6.27], "Al5": [4.48, 4.92, 3.16], "Al6": [9.86, 2.15, 10.7], "Al7": [1.54, 0.35, 9.04], "Al8": [3.49, 10.77, 3.55], "Al9": [9.81, 6.6, 5.75], "Al10": [7.21, 9.45, 1.64], "Al12": [10.18, 4.23, 2.57], "Al13": [10.32, 7.94, 8.74], "Al14": [9.3, 6.77, 2.14], "Al16": [0.56, 9.05, 3.42], "Al17": [2.41, 2.69, 7.81], "Al18": [6.49, 5.66, 5.48], "Al19": [2.59, 5.78, 8.94], "Al20": [3.27, 8.0, 2.66], "Al21": [9.79, 8.77, 0.54], "Al22": [7.86, 7.94, 4.19], "Al23": [1.23, 8.38, 6.59], "Al24": [0.86, 0.56, 4.73], "Al25": [1.96, 5.59, 1.26], "Al26": [1.72, 5.84, 4.27], "Al27": [3.75, 10.29, 6.49], "Al28": [9.3, 3.3, 5.55], "Hf29": [7.79, 8.66, 7.14], "Hf30": [4.81, 6.61, 11.03], "Hf32": [9.58, 0.96, 7.36], "Hf33": [7.23, 3.68, 10.44], "Hf34": [4.56, 7.67, 7.42], "Hf35": [7.44, 0.29, 9.93], "Hf36": [8.59, 1.42, 2.57], "Hf37": [7.82, 6.62, 9.58], "Hf38": [5.2, 1.88, 2.04], "Hf39": [4.57, 10.03, 0.03], "Hf40": [10.15, 4.35, 8.31], "Hf41": [6.86, 3.08, 7.1], "O43": [5.15, 6.96, 5.55], "O44": [8.53, 5.06, 2.39], "O45": [9.82, 8.06, 6.94], "O46": [2.31, 9.39, 3.18], "O48": [9.66, 6.24, 8.77], "O50": [1.56, 7.35, 8.36], "O51": [1.67, 4.31, 8.46], "O52": [10.47, 2.75, 1.57], "O53": [1.14, 6.76, 5.61], "O54": [6.04, 8.56, 0.48], "O55": [3.87, 3.23, 3.04], "O57": [7.79, 6.87, 5.82], "O58": [6.06, 0.4, 0.94], "O59": [9.24, 1.05, 9.39], "O60": [10.03, 4.88, 6.26], "O61": [0.81, 9.92, 7.76], "O62": [9.46, 6.99, 4.04], "O64": [0.27, 5.37, 1.71], "O65": [8.92, 2.94, 7.4], "O67": [7.41, 4.68, 8.65], "O68": [1.01, 1.09, 10.64], "O69": [8.17, 2.05, 0.58], "O70": [9.37, 3.74, 10.1], "O72": [5.53, 4.49, 6.46], "O74": [7.86, 8.02, 2.45], "O75": [0.48, 8.55, 10.23], "O76": [5.47, 1.6, 6.81], "O77": [6.88, 2.64, 2.9], "O78": [8.01, 10.6, 7.61], "O79": [7.78, 1.71, 5.67], "O80": [3.01, 8.72, 6.69], "O82": [4.02, 5.76, 1.72], "O83": [0.83, 1.95, 8.24], "O84": [2.09, 6.7, 2.83], "O85": [8.02, 9.39, 5.26], "O86": [3.37, 5.13, 4.59], "O87": [0.63, 9.42, 5.17], "O89": [6.49, 7.43, 8.16], "O90": [0.0, 1.66, 5.75], "O91": [7.7, 4.24, 5.37], "O94": [10.43, 8.38, 2.09], "O96": [3.09, 0.8, 7.96], "O97": [5.44, 9.58, 6.49], "O100": [3.53, 0.39, 1.94], "O102": [2.83, 3.22, 6.12], "O103": [1.92, 1.64, 3.5], "O104": [3.51, 8.35, 0.93], "O105": [1.12, 4.2, 3.85], "O106": [2.6, 0.37, 5.34], "O107": [7.52, 10.65, 3.05], "O108": [8.97, 7.21, 0.35], "O109": [4.04, 7.66, 9.4], "O110": [6.09, 5.16, 3.76], "O111": [9.21, 3.12, 3.73], "Si112": [5.3, 8.0, 4.14]}}, {"charge": "0", "unpaired_electrons": 0, "carriers": "on or beside the defect", "lowest_of_the_charges_tried_at_fermi_levels": "above 3.96 eV and below 4.37 eV", "formation_energy_in_r2scan_ev": 8.42, "bonds_of_the_added_Si": "O at 1.82, Al at 2.48, Al at 2.54, Al at 2.70 Å", "new_bonds_between_anions": ["O43–Si112 at 1.82 Å"], "unpaired_electrons_tried_in_either_method": [0, 2], "starts": {"HSE06": 2, "r²SCAN": 42}, "largest_force_ev_per_angstrom": 0.016, "relaxed_positions_of_atoms_that_moved_over_0.15_angstrom": {"Al2": [7.52, 4.13, 3.54], "Al3": [3.8, 4.72, 6.27], "Al5": [4.44, 5.01, 3.17], "Al6": [9.85, 2.15, 10.68], "Al7": [1.52, 0.36, 9.05], "Al8": [3.81, 10.34, 3.65], "Al9": [9.74, 6.63, 5.74], "Al10": [7.18, 9.48, 1.65], "Al12": [10.14, 4.23, 2.58], "Al13": [10.29, 7.98, 8.73], "Al14": [9.24, 6.76, 2.13], "Al16": [0.57, 9.08, 3.42], "Al17": [2.4, 2.7, 7.82], "Al18": [6.44, 5.69, 5.48], "Al19": [2.59, 5.8, 8.94], "Al20": [3.25, 7.87, 2.59], "Al21": [9.77, 8.77, 0.57], "Al22": [7.76, 7.94, 4.16], "Al23": [1.19, 8.43, 6.57], "Al24": [0.93, 0.64, 4.66], "Al25": [1.87, 5.55, 1.22], "Al26": [1.67, 5.87, 4.27], "Al27": [3.75, 10.3, 6.45], "Al28": [9.32, 3.32, 5.55], "Hf29": [7.71, 8.67, 7.15], "Hf30": [4.8, 6.61, 11.0], "Hf32": [9.56, 0.97, 7.31], "Hf33": [7.2, 3.68, 10.44], "Hf34": [4.52, 7.69, 7.4], "Hf35": [7.43, 0.31, 9.92], "Hf36": [8.59, 1.43, 2.54], "Hf37": [7.8, 6.63, 9.57], "Hf39": [4.53, 10.08, 0.1], "Hf40": [10.15, 4.38, 8.31], "Hf41": [6.87, 3.11, 7.11], "O43": [5.12, 7.02, 5.55], "O44": [8.47, 5.05, 2.37], "O45": [9.78, 8.1, 6.93], "O46": [2.32, 9.25, 3.2], "O48": [9.64, 6.27, 8.76], "O51": [1.66, 4.32, 8.46], "O52": [10.4, 2.76, 1.55], "O53": [1.07, 6.84, 5.55], "O54": [6.0, 8.59, 0.48], "O55": [3.84, 3.3, 3.07], "O57": [7.75, 6.87, 5.87], "O58": [6.03, 0.42, 1.02], "O59": [9.22, 1.06, 9.36], "O60": [10.02, 4.92, 6.27], "O62": [9.35, 6.95, 4.04], "O63": [2.37, 3.83, 0.76], "O64": [0.19, 5.35, 1.67], "O65": [8.93, 2.96, 7.4], "O67": [7.39, 4.68, 8.64], "O68": [0.98, 1.06, 10.67], "O69": [8.14, 2.05, 0.54], "O70": [9.35, 3.75, 10.08], "O72": [5.51, 4.52, 6.48], "O73": [1.96, 6.36, 10.58], "O74": [7.84, 8.04, 2.42], "O75": [0.46, 8.57, 10.24], "O77": [6.88, 2.64, 2.87], "O78": [7.99, 10.61, 7.6], "O79": [7.82, 1.7, 5.69], "O82": [4.03, 5.77, 1.68], "O83": [0.83, 1.95, 8.27], "O84": [2.05, 6.61, 2.76], "O85": [7.97, 9.36, 5.25], "O86": [3.32, 5.18, 4.61], "O87": [0.62, 9.52, 5.17], "O89": [6.43, 7.43, 8.2], "O90": [0.03, 1.69, 5.75], "O91": [7.68, 4.25, 5.39], "O94": [10.4, 8.37, 2.12], "O97": [5.45, 9.6, 6.6], "O98": [4.96, 0.97, 4.0], "O100": [3.52, 0.34, 2.06], "O102": [2.81, 3.24, 6.13], "O103": [1.76, 1.82, 3.5], "O104": [3.46, 8.34, 0.88], "O105": [1.04, 4.26, 3.89], "O106": [2.67, 0.39, 5.23], "O107": [7.59, 10.65, 3.08], "O108": [8.95, 7.23, 0.35], "O109": [3.94, 7.58, 9.36], "O110": [6.05, 5.14, 3.79], "O111": [9.19, 3.13, 3.74], "Si112": [5.23, 8.09, 4.08]}}, {"charge": "−1", "unpaired_electrons": 1, "carriers": "on or beside the defect", "formation_energy_in_r2scan_ev": 11.89, "correction_included_in_hse06_ev": 0.09, "bonds_of_the_added_Si": "Al at 2.38, Al at 2.52, Al at 2.56, Hf at 2.98 Å", "atoms_with_most_spin": [{"atom": "Si112", "spin": 0.54}], "unpaired_electrons_tried_in_either_method": [1], "starts": {"HSE06": 1, "r²SCAN": 31}, "largest_force_ev_per_angstrom": 0.016, "relaxed_positions_of_atoms_that_moved_over_0.15_angstrom": {"Al2": [7.54, 4.11, 3.5], "Al3": [3.94, 4.86, 6.22], "Al5": [4.48, 5.03, 3.19], "Al6": [9.86, 2.11, 10.64], "Al7": [1.64, 0.3, 9.0], "Al8": [3.77, 10.46, 3.57], "Al9": [9.69, 6.69, 5.74], "Al10": [7.11, 9.4, 1.68], "Al12": [10.13, 4.21, 2.53], "Al13": [10.27, 8.2, 8.72], "Al14": [9.2, 6.73, 2.16], "Al15": [4.73, 1.3, 8.43], "Al16": [0.48, 9.14, 3.53], "Al17": [2.24, 2.9, 7.76], "Al18": [6.49, 5.47, 5.61], "Al19": [2.4, 5.75, 8.96], "Al20": [3.17, 8.0, 2.58], "Al21": [9.79, 8.79, 0.67], "Al22": [7.64, 7.78, 4.2], "Al23": [1.2, 8.4, 6.59], "Al24": [0.98, 0.7, 4.64], "Al25": [1.9, 5.54, 1.25], "Al26": [1.65, 5.89, 4.24], "Al27": [3.84, 10.18, 6.39], "Al28": [9.4, 3.41, 5.52], "Hf29": [7.61, 8.72, 7.12], "Hf30": [4.74, 6.56, 10.97], "Hf32": [9.71, 0.93, 7.27], "Hf33": [7.22, 3.69, 10.36], "Hf34": [4.5, 7.55, 7.41], "Hf35": [7.49, 0.26, 9.88], "Hf36": [8.56, 1.42, 2.51], "Hf37": [7.73, 6.8, 9.69], "Hf38": [5.13, 1.94, 2.02], "Hf39": [4.57, 10.01, 0.08], "Hf40": [9.79, 4.59, 8.35], "Hf41": [6.85, 2.71, 6.9], "Hf42": [6.33, 0.17, 5.04], "O43": [5.05, 6.42, 5.91], "O44": [8.45, 5.0, 2.27], "O45": [9.73, 8.13, 6.92], "O46": [2.21, 9.35, 3.2], "O47": [3.3, 5.84, 7.46], "O48": [9.58, 6.49, 8.84], "O49": [5.52, 3.44, 0.54], "O51": [1.38, 4.31, 8.54], "O52": [10.39, 2.71, 1.53], "O53": [1.01, 6.91, 5.47], "O54": [6.08, 8.49, 0.3], "O55": [3.88, 3.33, 3.04], "O57": [7.67, 6.83, 5.88], "O58": [5.98, 0.34, 1.07], "O59": [9.25, 1.06, 9.31], "O60": [9.97, 4.99, 6.28], "O61": [0.75, 9.77, 7.9], "O62": [9.25, 6.81, 4.04], "O63": [2.37, 3.82, 0.76], "O64": [0.2, 5.36, 1.68], "O65": [8.91, 2.91, 7.32], "O66": [8.61, 10.09, 0.72], "O67": [7.64, 4.87, 8.71], "O69": [8.12, 2.01, 0.48], "O71": [10.21, 0.48, 3.26], "O72": [5.52, 4.13, 6.48], "O73": [1.94, 6.35, 10.62], "O74": [7.72, 7.92, 2.46], "O75": [0.46, 8.58, 10.33], "O76": [5.38, 1.33, 6.73], "O77": [6.89, 2.65, 2.78], "O78": [8.04, 10.68, 7.5], "O79": [7.7, 1.57, 5.45], "O81": [3.72, 2.77, 8.76], "O82": [4.01, 5.75, 1.69], "O83": [0.95, 1.73, 8.09], "O84": [2.04, 6.67, 2.75], "O85": [7.95, 9.24, 5.18], "O86": [3.29, 5.18, 4.55], "O87": [0.58, 9.63, 5.28], "O89": [6.42, 7.46, 8.24], "O90": [0.04, 1.75, 5.69], "O91": [7.72, 4.16, 5.36], "O92": [2.79, 9.78, 9.89], "O93": [3.96, 5.06, 9.86], "O94": [10.31, 8.39, 2.27], "O95": [8.47, 8.81, 9.13], "O96": [3.18, 0.48, 7.96], "O97": [5.52, 9.35, 6.56], "O98": [4.93, 1.04, 3.89], "O99": [6.55, 2.28, 8.98], "O100": [3.43, 0.38, 1.98], "O102": [2.79, 3.35, 6.12], "O103": [1.82, 1.84, 3.49], "O104": [3.45, 8.32, 0.87], "O105": [1.02, 4.28, 3.87], "O106": [2.71, 0.38, 5.24], "O107": [7.61, 10.6, 3.04], "O108": [8.95, 7.28, 0.42], "O109": [3.93, 7.59, 9.37], "O110": [6.09, 5.14, 3.82], "O111": [9.19, 3.14, 3.71], "Si112": [5.19, 8.39, 3.77]}}, {"charge": "−2", "unpaired_electrons": 0, "lowest_of_the_charges_tried_at_fermi_levels": "above 4.37 eV", "formation_energy_in_r2scan_ev": 15.45, "correction_included_in_hse06_ev": 0.48, "bonds_of_the_added_Si": "Al at 2.34, Al at 2.45, Al at 2.58, Al at 2.61, Hf at 2.90 Å", "unpaired_electrons_tried_in_either_method": [0], "starts": {"HSE06": 1, "r²SCAN": 17}, "largest_force_ev_per_angstrom": 0.027, "relaxed_positions_of_atoms_that_moved_over_0.15_angstrom": {"Al2": [7.55, 4.11, 3.49], "Al3": [3.94, 4.86, 6.22], "Al5": [4.48, 5.04, 3.18], "Al6": [9.86, 2.12, 10.64], "Al7": [1.66, 0.3, 9.0], "Al8": [3.79, 10.47, 3.57], "Al9": [9.7, 6.69, 5.76], "Al10": [6.98, 9.36, 1.8], "Al12": [10.15, 4.21, 2.55], "Al13": [10.26, 8.21, 8.72], "Al14": [9.25, 6.74, 2.17], "Al15": [4.71, 1.28, 8.44], "Al16": [0.5, 9.15, 3.51], "Al17": [2.22, 2.92, 7.76], "Al18": [6.49, 5.47, 5.6], "Al19": [2.4, 5.77, 8.96], "Al20": [3.2, 8.04, 2.59], "Al21": [9.77, 8.82, 0.68], "Al22": [7.66, 7.78, 4.19], "Al23": [1.21, 8.41, 6.59], "Al24": [0.98, 0.71, 4.64], "Al25": [1.93, 5.56, 1.26], "Al26": [1.66, 5.91, 4.25], "Al27": [3.86, 10.17, 6.36], "Al28": [9.39, 3.4, 5.53], "Hf29": [7.6, 8.73, 7.12], "Hf30": [4.73, 6.57, 10.96], "Hf32": [9.7, 0.94, 7.3], "Hf33": [7.21, 3.7, 10.36], "Hf34": [4.51, 7.55, 7.4], "Hf35": [7.46, 0.25, 9.93], "Hf36": [8.56, 1.41, 2.49], "Hf37": [7.69, 6.84, 9.74], "Hf38": [5.13, 1.95, 2.01], "Hf39": [4.59, 9.99, 0.13], "Hf40": [9.76, 4.62, 8.35], "Hf41": [6.84, 2.69, 6.9], "Hf42": [6.32, 0.15, 5.02], "O43": [5.06, 6.4, 5.92], "O44": [8.48, 5.02, 2.3], "O45": [9.73, 8.14, 6.92], "O46": [2.22, 9.39, 3.18], "O47": [3.29, 5.84, 7.45], "O48": [9.55, 6.52, 8.83], "O49": [5.51, 3.44, 0.53], "O51": [1.37, 4.33, 8.54], "O52": [10.4, 2.73, 1.52], "O53": [1.02, 6.89, 5.51], "O54": [6.13, 8.44, 0.16], "O55": [3.88, 3.34, 3.03], "O57": [7.68, 6.82, 5.86], "O58": [6.01, 0.36, 1.04], "O59": [9.24, 1.06, 9.33], "O60": [9.96, 4.99, 6.29], "O61": [0.76, 9.79, 7.89], "O62": [9.3, 6.83, 4.05], "O63": [2.37, 3.83, 0.75], "O64": [0.24, 5.36, 1.7], "O65": [8.9, 2.92, 7.33], "O66": [8.61, 10.12, 0.76], "O67": [7.63, 4.89, 8.73], "O69": [8.12, 2.03, 0.47], "O71": [10.22, 0.49, 3.26], "O72": [5.52, 4.11, 6.46], "O73": [1.93, 6.35, 10.61], "O74": [7.8, 7.91, 2.45], "O75": [0.45, 8.6, 10.34], "O76": [5.36, 1.31, 6.74], "O77": [6.9, 2.66, 2.75], "O78": [8.04, 10.68, 7.51], "O79": [7.69, 1.57, 5.46], "O81": [3.7, 2.76, 8.75], "O82": [3.99, 5.73, 1.68], "O83": [0.95, 1.74, 8.1], "O84": [2.07, 6.7, 2.77], "O85": [7.96, 9.24, 5.19], "O86": [3.3, 5.18, 4.54], "O87": [0.6, 9.61, 5.27], "O89": [6.43, 7.44, 8.22], "O90": [0.03, 1.74, 5.71], "O91": [7.71, 4.15, 5.35], "O92": [2.81, 9.78, 9.9], "O93": [3.96, 5.05, 9.85], "O94": [10.35, 8.4, 2.25], "O95": [8.46, 8.83, 9.14], "O96": [3.18, 0.46, 7.95], "O97": [5.54, 9.34, 6.6], "O98": [4.94, 1.1, 3.89], "O99": [6.54, 2.29, 8.98], "O100": [3.43, 0.43, 1.99], "O102": [2.78, 3.36, 6.12], "O103": [1.8, 1.87, 3.49], "O104": [3.43, 8.3, 0.84], "O105": [1.02, 4.29, 3.89], "O106": [2.71, 0.4, 5.24], "O107": [7.63, 10.63, 3.06], "O108": [8.99, 7.27, 0.42], "O109": [3.91, 7.56, 9.35], "O110": [6.1, 5.14, 3.8], "O111": [9.2, 3.14, 3.72], "Si112": [5.27, 8.52, 3.58]}}]}